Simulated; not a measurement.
{"formula": "In5Se", "space_group": "P4/mmm", "property": "orbital make-up of the electronic states", "method": {"name": "r²SCAN, with Löwdin's projections of the states", "program": "our DFT code", "known_error": "In our tests on 61 crystals, our DFT code and VASP agreed within 0.05 eV on a centre and 1 point on a share nine times in ten, but another choice of orbitals often changes a share by 10 to 60% of itself, and typically moves a centre by 0.1 eV, or by 0.3 for an early metal's d and 0.7 for a metal's p."}, "notes": ["Our DFT code projects the states on free atoms' orbitals, made orthogonal by Löwdin's method, and our own script averages over energy, so counts and shares are approximate.", "A shell's centre is the mean energy of the middle 80% of its filled states, over all its element's atoms, and its marks are the means around their 10% and 90% points. Its count includes its share of the bonds, so a formally empty shell has one too.", "Energies are from the Fermi level, and states are counted down to −17 eV. A shell may have gaps between its marks, so its centre is a mean and needn't be a level. Weight in a distant band can pull a mark far out, and the centre too.", "Densities of states are of both spins, and are converged to about 5%, except beside narrow peaks and in dips. Those at the Fermi level are averaged over about 0.1 eV, so beside a steep edge they take in its tail.", "The rest of the states lies in shells that aren't named, such as most elements' outer s, or in no orbital, as between the atoms.", "These states are calculated without spin–orbit coupling, which would split In 5p and Se 4p."], "structure": {"cell": {"a": 3.553, "c": 12.467}, "sites": [["In", "1a", 0, 0, 0], ["In", "2g", 0, 0, 0.3594], ["In", "2h", 0.5, 0.5, 0.1706], ["Se", "1d", 0.5, 0.5, 0.5]], "relaxed_in": "r²SCAN", "starting_structure": "a calculated one from the Alexandria database"}, "values": {"filled_shells": {"In 5s": {"electrons_per_atom": 1.4, "centre_eV": -4.29, "lower_mark_eV": -7.7, "upper_mark_eV": -1.0}, "In 5p": {"electrons_per_atom": 1.6, "centre_eV": -3.69, "lower_mark_eV": null, "upper_mark_eV": -0.5}, "Se 4p": {"electrons_per_atom": 4.4, "centre_eV": -3.08, "lower_mark_eV": -6.3, "upper_mark_eV": -0.9}}, "states_at_the_fermi_level_per_eV_per_atom": 0.32, "mean_states_per_eV_per_atom_in_ranges_from_the_fermi_level": {"−1.5 to 0 eV": 0.44, "−0.3 to 0 eV": 0.36, "0 to 0.3 eV": 0.31, "0 to 1.5 eV": 0.42}, "shares_at_the_fermi_level_percent": {"In 5p": 64, "In 5s": 25, "Se 4p": 8, "the rest": 3}, "states_at_the_fermi_level_per_eV_per_atom_of_its_element": {"In 5s": 0.096, "In 5p": 0.25, "Se 4p": 0.16}}, "ground_state": {"method": "r²SCAN", "program": "our DFT code", "energy_above_hull_meV_per_atom": 129, "magnetic_order": "none"}, "notes_on_the_results": {"notes": ["Part of In 5p lies far down, among the s bands, which pull its lower mark down to −9.0 eV, so that isn't given as a value.", "Within 1.5 eV of the Fermi level the density of states, per eV and atom and averaged over about 0.1 eV, is highest (0.56) at −0.60 eV. Within 1.5 eV of the Fermi level it is lowest (0.30) at +0.20 eV."]}, "run_times": {"this_property": ["Our DFT code, r²SCAN single point with density of states (6 atoms, 300 k-points, 2,166-point k-mesh for the density of states): 30 s on 4 vCPUs (AMD EPYC)."]}}